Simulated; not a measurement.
{"formula": "FePS3", "space_group": "C2/m", "property": "a calculation that gave no result", "of": "the electronic and static permittivities, Born charges and optical vibrations at Γ", "method": {"name": "the dielectric response, starting from the crystal as relaxed in r²SCANh", "program": "our DFT code", "in_general": "Perturbation theory gives the electronic permittivity and, except in most magnets, the Born charges. Where it can't take the ground state's functional, another stands in. Harmonic vibrations give the ions' part. Against measurements, r²SCAN's electronic permittivity was typically 5% off (HSE06's 2%), at worst 31% high or 66% low, and the top frequency 3%. Across 120 crystals, r²SCAN's static permittivity was typically 4% off below 20, and 21% above. Our DFT code gives the electrons' response and force constants. A repeat uses VASP. Our own scripts take slopes where runs give only forces or Berry phases, impose symmetry and sum rules, find the modes, and apply Gonze and Lee's formulas."}, "notes": ["Its times may leave out other runs that it had begun."], "structure": {"cell": {"a": 5.945, "b": 10.333, "c": 6.983, "beta": 106.43}, "sites": [["Fe", "4g", 0, 0.1699, 0], ["P", "4i", 0.4472, 0, 0.8373], ["S", "4i", 0.246, 0, 0.2347], ["S", "8j", 0.243, 0.3349, 0.2372]], "relaxed_in": "r²SCANh", "starting_structure": "a measured one from the Crystallography Open Database"}, "notes_on_the_results": {"notes": ["The electrons settled in another state."]}, "run_times": {"this_calculation": ["Our DFT code, r²SCAN+rVV10 single point, 2 runs (20 atoms, spin-polarised): 8 s (24 k-points) and 37 s (144 k-points) on 16 vCPUs.", "Our DFT code, r²SCAN+rVV10 relaxation, 2 runs (20 atoms, spin-polarised): 34 s (60 k-points, 10 steps) and 38 s (120 k-points, 2 steps) on 16 vCPUs (Intel Xeon).", "Our DFT code, r²SCAN+rVV10 single point with band energies, 2 runs (20 atoms, 120 k-points, spin-polarised): 42 s (bands at 38 k-points) and 2.0 min (bands at 202 k-points) on 16 vCPUs.", "Our DFT code, r²SCAN+rVV10 single point with Berry-phase polarisation (20 atoms, 168 k-points, spin-polarised): 5.5 min on 16 vCPUs (AMD EPYC).", "Together these used 2.7 vCPU-hours."]}}